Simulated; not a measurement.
{"material": "Cu(001) on SnO₂(101) (rutile structure)", "family": "metal films on oxides and halides", "design": {"metal": "Cu(001)", "substrate": "SnO2(101)"}, "interface": "Cu(001) on SnO₂(101) (rutile structure)", "metal_structure": "fcc", "model": "A clean film on a clean face, at 0 K. It is strained to a common cell with at least six of its atoms to a layer, and never to a smaller one or a multiple of that, even where the two lattices match, so it usually meets the face at many different sites. The work of adhesion is the work to part them, or twice the metal's surface energy if that is less. The contact angle follows from it by the Young–Dupré equation.", "method": "r²SCAN+rVV10 with PAW at 450 eV, in the DFT code. The learned potential PET-MAD searched for the face's reconstruction and the film's placing, and DFT relaxed the lowest that it found, with the ceramic's lower half held and the film's outer layers rigid. There is no dipole correction. Each material's crystal and surface energy, and an insulator's band edges, were calculated once beforehand, and aren't among this design's timed runs.", "check_against_measurements": {"summary": "The work of adhesion was compared with published wetting, mostly read at second hand (Harding 1970, Ogino 1973, Li 1992, Gladkikh 2015, and others). Nearly all is of liquid drops, whose works were divided by 0.78, the median ratio of the liquids' measured tensions to the calculated surface energies. On 46 pairs, changes were 0.73 J/m² off, against 0.84 for predicting none, but changes of substrate alone were no better than predicting none, and Fe, Co and Ni on silica came out about 1 J/m² too low. So the least change is supported only for a change of metal. A single contact angle, fitted to all pairs, does better, at 0.60. Pairs that reacted in the laboratory were left out, though some are allowed here, such as Ti on MgO. The angle was not scored, and the height and the barrier are unchecked. Three pairs that were found later, on Y₂O₃ and BaTiO₃, were missed by 0.4 to 0.6 J/m², and leave those figures nearly as they are. Only 16 of the listed crystals were compared, so the rest are unchecked, as are films of Sb, Bi and compounds.", "properties": {"work of adhesion": {"bar": "missed, with an error in a change of 0.73 J/m² where at most 0.45 was allowed, and 73% of signs right where 80% were needed", "least_change_taken_as_resolved": "0.8 J/m²"}}, "failed": {"a work of adhesion's change between two substrates": "an error in a change of 0.68 J/m², against a bar of 0.45 and 0.60 for predicting no change"}}, "warnings": ["A barrier below about 1 eV may be no barrier at all, since r²SCAN's Fermi level stops near its own conduction edge, which lies up to 0.8 eV below HSE06's."], "work_of_adhesion_J_per_m2": 1.9, "work_to_part_J_per_m2": 1.9, "work_to_part_before_sides_relax_J_per_m2": 2.42, "work_to_part_by_PET_MAD_J_per_m2": 1.52, "contact_angle_degrees": 93, "metal_surface_energy_J_per_m2": 2.02, "ceramic_surface_energy_mean_of_both_faces_J_per_m2": 1.94, "first_layer_above_highest_ceramic_atom_angstrom": 1.65, "first_layer_to_nearest_ceramic_atom": {"Cu–O": {"least_angstrom": 1.92, "mean_angstrom": 2.32}, "Cu–Sn": {"least_angstrom": 2.66, "mean_angstrom": 2.99}}, "area_angstrom2": 81.5, "film_principal_strains": [0.0401, -0.0495], "angle_as_laid_between_film_shortest_in_plane_bond_and_face_shortest_repeat_degrees": 31.1, "k_mesh": [5, 2, 1], "electron_barrier_with_HSE06_edges_eV": 0.03, "ceramic_HSE06_gap_on_its_mesh_eV": 2.92, "barrier_range_over_the_middle_atoms_eV": 0.37, "barrier_definition": "The bulk's HSE06 conduction edge, lined up on the electrostatic potential at the slab's middle atoms, less the slab's r²SCAN+rVV10 Fermi level. The range is the span of those atoms' line-ups. That span is between single sites of a thin, relaxed slab, and isn't the mean's error. In 101 test designs the innermost atoms alone moved the mean by at most about 0.25 eV.", "bulk_HSE06_and_r2SCAN_edges_seconds_on_16_CPUs": 33, "structure_relaxed_by_PET_MAD": {"cell_angstrom": [[-5.723, 0.0, 0.0], [0.0, -14.238, 0.0], [0.0, 0.0, 27.848]], "elements": ["O", "O", "O", "O", "O", "O", "Sn", "Sn", "Sn", "Sn", "Sn", "Sn", "O", "O", "O", "O", "O", "O", "O", "O", "O", "O", "O", "O", "Sn", "Sn", "Sn", "Sn", "Sn", "Sn", "O", "O", "O", "O", "O", "O", "O", "O", "O", "O", "O", "O", "Sn", "Sn", "Sn", "Sn", "Sn", "Sn", "O", "O", "O", "O", "O", "O", "O", "O", "O", "O", "O", "O", "Sn", "Sn", "Sn", "Sn", "Sn", "Sn", "O", "O", "O", "O", "O", "O", "Cu", "Cu", "Cu", "Cu", "Cu", "Cu", "Cu", "Cu", "Cu", "Cu", "Cu", "Cu", "Cu", "Cu", "Cu", "Cu", "Cu", "Cu", "Cu", "Cu", "Cu", "Cu", "Cu", "Cu", "Cu", "Cu", "Cu", "Cu", "Cu", "Cu", "Cu", "Cu", "Cu", "Cu", "Cu", "Cu", "Cu", "Cu", "Cu", "Cu", "Cu", "Cu", "Cu", "Cu", "Cu", "Cu", "Cu", "Cu", "Cu", "Cu", "Cu", "Cu"], "positions_angstrom": [[-4.739, -6.24, 5.5], [-4.739, -1.494, 5.5], [-4.739, -10.986, 5.5], [-1.878, -5.627, 5.5], [-1.878, -0.881, 5.5], [-1.878, -10.373, 5.5], [-0.64, -6.936, 6.372], [-0.64, -2.191, 6.372], [-0.64, -11.682, 6.372], [-3.501, -9.676, 6.372], [-3.501, -4.93, 6.372], [-3.501, -0.184, 6.372], [-2.35, -8.028, 7.063], [-2.35, -3.282, 7.063], [-2.35, -12.774, 7.063], [-5.211, -8.584, 7.063], [-5.211, -3.838, 7.063], [-5.211, -13.33, 7.063], [-0.832, -6.2, 8.25], [-0.832, -1.454, 8.25], [-0.832, -10.946, 8.25], [-3.694, -5.666, 8.251], [-3.694, -0.92, 8.251], [-3.694, -10.412, 8.251], [-2.504, -7.165, 8.975], [-2.504, -2.419, 8.975], [-2.504, -11.911, 8.975], [-5.366, -9.447, 8.975], [-5.366, -4.701, 8.975], [-5.366, -14.193, 8.975], [-1.295, -8.57, 9.797], [-1.295, -3.824, 9.797], [-1.295, -13.316, 9.797], [-4.156, -8.041, 9.797], [-4.156, -3.295, 9.797], [-4.156, -12.787, 9.797], [-5.443, -5.629, 10.851], [-5.472, -0.866, 10.867], [-5.482, -10.383, 10.852], [-2.578, -6.245, 10.853], [-2.612, -1.475, 10.848], [-2.623, -10.989, 10.868], [-4.261, -7.121, 11.623], [-4.311, -2.35, 11.623], [-4.314, -11.86, 11.652], [-1.452, -9.526, 11.648], [-1.398, -4.745, 11.62], [-1.435, 0.005, 11.646], [-0.232, -8.037, 12.391], [-0.206, -3.31, 12.521], [-0.264, -12.741, 12.495], [-3.067, -8.55, 12.541], [-3.098, -3.846, 12.35], [-3.105, -13.336, 12.48], [-4.444, -6.216, 13.49], [-4.352, -1.572, 13.551], [-4.402, -10.928, 13.516], [-1.596, -5.639, 13.499], [-1.526, -0.934, 13.505], [-1.533, -10.332, 13.592], [-0.455, -7.148, 14.18], [-0.372, -2.399, 14.394], [-0.349, -11.844, 14.367], [-3.268, -9.452, 14.406], [-3.321, -4.674, 14.16], [-3.223, -14.278, 14.291], [-2.057, -7.798, 15.27], [-2.094, -3.353, 15.061], [-1.893, -12.994, 15.259], [-4.954, -8.409, 15.174], [-4.946, -4.074, 15.22], [-4.844, -13.372, 15.092], [-7.67, -3.218, 16.979], [-5.46, -2.121, 16.958], [-8.996, -1.081, 16.967], [-8.46, -6.573, 16.81], [-6.308, -5.417, 16.928], [-9.834, -4.406, 16.984], [-7.204, -8.887, 16.896], [-10.713, -7.616, 16.958], [-8.091, -11.894, 16.841], [-5.848, -10.964, 16.945], [-9.426, -9.889, 16.976], [-6.787, -14.289, 16.733], [-10.281, -13.111, 16.98], [-9.412, -2.729, 18.759], [-7.212, -1.579, 18.719], [-5.012, -0.519, 18.741], [-10.273, -6.031, 18.727], [-8.093, -4.947, 18.692], [-5.907, -3.801, 18.763], [-8.956, -8.191, 18.74], [-6.753, -7.109, 18.702], [-9.844, -11.503, 18.758], [-7.641, -10.408, 18.735], [-5.452, -9.295, 18.744], [-8.521, -13.645, 18.715], [-6.333, -12.612, 18.726], [-7.647, -3.271, 20.567], [-5.446, -2.175, 20.567], [-8.967, -1.08, 20.567], [-8.527, -6.556, 20.567], [-6.326, -5.461, 20.567], [-9.848, -4.366, 20.567], [-7.206, -8.747, 20.567], [-10.728, -7.652, 20.567], [-8.087, -12.032, 20.567], [-5.886, -10.937, 20.567], [-9.408, -9.842, 20.567], [-6.766, -14.223, 20.567], [-10.288, -13.128, 20.567], [-9.408, -2.723, 22.348], [-7.206, -1.628, 22.348], [-5.006, -0.532, 22.348], [-10.288, -6.009, 22.348], [-8.087, -4.913, 22.348], [-5.886, -3.818, 22.348], [-8.967, -8.199, 22.348], [-6.766, -7.104, 22.348], [-9.848, -11.485, 22.348], [-7.647, -10.39, 22.348], [-5.446, -9.294, 22.348], [-8.527, -13.675, 22.348], [-6.326, -12.58, 22.348]]}, "structure_relaxed_by_DFT": {"cell_angstrom": [[-5.723, 0.0, 0.0], [0.0, -14.238, 0.0], [0.0, 0.0, 27.848]], "elements": ["O", "O", "O", "O", "O", "O", "Sn", "Sn", "Sn", "Sn", "Sn", "Sn", "O", "O", "O", "O", "O", "O", "O", "O", "O", "O", "O", "O", "Sn", "Sn", "Sn", "Sn", "Sn", "Sn", "O", "O", "O", "O", "O", "O", "O", "O", "O", "O", "O", "O", "Sn", "Sn", "Sn", "Sn", "Sn", "Sn", "O", "O", "O", "O", "O", "O", "O", "O", "O", "O", "O", "O", "Sn", "Sn", "Sn", "Sn", "Sn", "Sn", "O", "O", "O", "O", "O", "O", "Cu", "Cu", "Cu", "Cu", "Cu", "Cu", "Cu", "Cu", "Cu", "Cu", "Cu", "Cu", "Cu", "Cu", "Cu", "Cu", "Cu", "Cu", "Cu", "Cu", "Cu", "Cu", "Cu", "Cu", "Cu", "Cu", "Cu", "Cu", "Cu", "Cu", "Cu", "Cu", "Cu", "Cu", "Cu", "Cu", "Cu", "Cu", "Cu", "Cu", "Cu", "Cu", "Cu", "Cu", "Cu", "Cu", "Cu", "Cu", "Cu", "Cu", "Cu", "Cu"], "positions_angstrom": [[-4.739, -6.24, 5.5], [-4.739, -1.494, 5.5], [-4.739, -10.986, 5.5], [-1.878, -5.627, 5.5], [-1.878, -0.881, 5.5], [-1.878, -10.373, 5.5], [-0.64, -6.936, 6.372], [-0.64, -2.191, 6.372], [-0.64, -11.682, 6.372], [-3.501, -9.676, 6.372], [-3.501, -4.93, 6.372], [-3.501, -0.184, 6.372], [-2.35, -8.028, 7.063], [-2.35, -3.282, 7.063], [-2.35, -12.774, 7.063], [-5.211, -8.584, 7.063], [-5.211, -3.838, 7.063], [-5.211, -13.33, 7.063], [-0.832, -6.2, 8.25], [-0.832, -1.454, 8.25], [-0.832, -10.946, 8.25], [-3.694, -5.666, 8.251], [-3.694, -0.92, 8.251], [-3.694, -10.412, 8.251], [-2.504, -7.165, 8.975], [-2.504, -2.419, 8.975], [-2.504, -11.911, 8.975], [-5.366, -9.447, 8.975], [-5.366, -4.701, 8.975], [-5.366, -14.193, 8.975], [-1.295, -8.57, 9.797], [-1.295, -3.824, 9.797], [-1.295, -13.316, 9.797], [-4.156, -8.041, 9.797], [-4.156, -3.295, 9.797], [-4.156, -12.787, 9.797], [-5.455, -5.645, 10.832], [-5.465, -0.882, 10.845], [-5.47, -10.385, 10.838], [-2.593, -6.233, 10.835], [-2.604, -1.471, 10.832], [-2.613, -10.978, 10.846], [-4.269, -7.122, 11.632], [-4.291, -2.355, 11.631], [-4.295, -11.859, 11.658], [-1.433, -9.52, 11.654], [-1.403, -4.753, 11.625], [-1.419, 0.002, 11.652], [-0.235, -8.031, 12.428], [-0.208, -3.308, 12.482], [-0.248, -12.748, 12.482], [-3.076, -8.563, 12.497], [-3.098, -3.853, 12.38], [-3.091, -13.334, 12.475], [-4.424, -6.211, 13.484], [-4.359, -1.545, 13.522], [-4.4, -10.925, 13.495], [-1.574, -5.658, 13.483], [-1.522, -0.942, 13.483], [-1.54, -10.365, 13.55], [-0.413, -7.123, 14.242], [-0.361, -2.4, 14.352], [-0.342, -11.845, 14.367], [-3.249, -9.462, 14.365], [-3.277, -4.71, 14.208], [-3.215, -14.282, 14.299], [-2.062, -7.885, 15.22], [-2.06, -3.332, 15.036], [-1.89, -12.988, 15.239], [-4.906, -8.459, 15.154], [-4.935, -4.013, 15.178], [-4.839, -13.359, 15.073], [-7.652, -3.215, 16.949], [-5.435, -2.123, 16.931], [-8.981, -1.097, 16.925], [-8.462, -6.557, 16.718], [-6.3, -5.432, 16.837], [-9.828, -4.416, 16.938], [-7.212, -8.874, 16.893], [-10.725, -7.599, 16.911], [-8.083, -11.9, 16.833], [-5.852, -10.946, 16.913], [-9.439, -9.893, 16.947], [-6.793, -14.273, 16.737], [-10.274, -13.121, 16.956], [-9.408, -2.734, 18.714], [-7.207, -1.586, 18.681], [-5.005, -0.52, 18.697], [-10.274, -6.027, 18.677], [-8.083, -4.957, 18.632], [-5.902, -3.814, 18.701], [-8.953, -8.184, 18.677], [-6.758, -7.099, 18.639], [-9.847, -11.503, 18.715], [-7.642, -10.403, 18.702], [-5.45, -9.284, 18.7], [-8.513, -13.654, 18.662], [-6.338, -12.606, 18.669], [-7.646, -3.272, 20.5], [-5.445, -2.176, 20.5], [-8.967, -1.081, 20.5], [-8.527, -6.557, 20.5], [-6.326, -5.462, 20.5], [-9.847, -4.367, 20.5], [-7.206, -8.748, 20.5], [-10.728, -7.652, 20.5], [-8.086, -12.033, 20.5], [-5.885, -10.938, 20.5], [-9.407, -9.843, 20.5], [-6.766, -14.224, 20.5], [-10.287, -13.129, 20.5], [-9.407, -2.724, 22.28], [-7.206, -1.629, 22.28], [-5.005, -0.534, 22.28], [-10.287, -6.01, 22.28], [-8.086, -4.914, 22.28], [-5.885, -3.819, 22.28], [-8.967, -8.2, 22.28], [-6.766, -7.105, 22.28], [-9.847, -11.486, 22.28], [-7.646, -10.39, 22.28], [-5.445, -9.295, 22.28], [-8.527, -13.676, 22.28], [-6.326, -12.581, 22.28]]}, "run_times": ["search of a film's placings with PET-MAD (124 atoms): 114 s on 16 vCPUs (AMD EPYC).", "r²SCAN+rVV10 relaxation of a slab, 5 runs (52 to 124 atoms): 57 to 505 s each on 16 vCPUs (AMD EPYC, Intel Xeon).", "r²SCAN+rVV10 levels of a slab (124 atoms): 102 s on 16 vCPUs (AMD EPYC)."]}